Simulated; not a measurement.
{"formula": "MgGeO3", "space_group": "P2_1/m", "property": "Seebeck coefficient against doping and temperature", "of": {"carriers": "holes"}, "method": {"name": "Boltzmann equation at a constant relaxation time, on HSE06's bands with spin–orbit coupling, as our own script fitted them to its levels and r²SCAN's", "program": "The DFT code and BoltzTraP2 26.3.1", "known_error": "In our only tests with gaps over 1 eV in r²SCAN, on three oxides and TiCoSb, whose gaps reach 2.2 eV, it fell short of all 14 measured coefficients, typically by a third."}, "notes": ["BoltzTraP2 interpolated the bands from 314 k-points that symmetry leaves distinct, and misses further points near the edges by about 1 meV.", "Each mass is that of one parabolic band with as many holes and the same conductivity or Seebeck coefficient.", "The values without an axis are for grains of all orientations side by side. In so low a symmetry the axes are the conductivity's principal ones, which are found anew at each doping and temperature.", "While one sign of carrier conducts, the coefficient depends on how the relaxation time changes with energy, and not on its length. The second set of values has scattering in proportion to the density of states, which in doped crystals missed measurements by more, nearly always falling short, and sometimes had the wrong sign.", "Doping only moves the Fermi level in the static crystal's bands, which is crude at 10²¹ per cm³. Phonon drag and polarons are left out, and whether the crystal can be so doped or so heated isn't calculated.", "The remaining notes are on the crystal's structure and ground state.", "The gap in r²SCAN+rVV10 is typically 20 to 30% too narrow, by our tests."], "caution": "Some of these results are doubtful; see the notes after them.", "structure": {"cell": {"a": 5.544, "b": 2.977, "c": 7.28, "beta": 99.1}, "sites": [["Mg", "2e", 0.1882, 0.25, 0.1385], ["Ge", "2e", 0.2827, 0.25, 0.6997], ["O", "2e", 0.0713, 0.25, 0.8556], ["O", "2e", 0.5788, 0.25, 0.8145], ["O", "2e", 0.7678, 0.25, 0.4361]], "relaxed_in": "r²SCAN+rVV10", "starting_structure": "a calculated one from the Alexandria database"}, "values": {"net_doping_per_cm3": [1e+18, 1e+19, 1e+20, 1e+21], "seebeck_coefficient_microvolt_per_K": {"300 K": [763, 565, 369, 186], "600 K": [846, 648, 450, 254], "900 K": [886, 688, 489, 292]}, "seebeck_coefficient_with_scattering_by_density_of_states_microvolt_per_K": {"300 K": [688, 490, 294, 115], "600 K": [794, 595, 398, 208], "900 K": [853, 655, 457, 263]}, "seebeck_coefficient_by_axis_microvolt_per_K": {"best conducting": {"300 K": [758, 560, 363, 179], "600 K": [842, 643, 445, 250], "900 K": [877, 679, 480, 283]}, "second": {"300 K": [794, 595, 399, 216], "600 K": [853, 655, 456, 257], "900 K": [871, 672, 474, 274]}, "third": {"300 K": [756, 558, 361, 180], "600 K": [857, 660, 462, 269], "900 K": [932, 734, 536, 342]}}, "conductivity_over_relaxation_time_1e18_per_ohm_m_s": {"300 K": [0.0072, 0.072, 0.71, 6.7], "600 K": [0.0053, 0.053, 0.53, 5.0], "900 K": [0.0042, 0.042, 0.42, 4.1]}, "conductivity_over_relaxation_time_by_axis_1e18_per_ohm_m_s": {"best conducting": {"300 K": [0.015, 0.15, 1.4, 13], "600 K": [0.01, 0.1, 1.0, 9.7], "900 K": [0.008, 0.08, 0.8, 7.7]}, "second": {"300 K": [0.0035, 0.035, 0.35, 3.6], "600 K": [0.0031, 0.031, 0.31, 3.0], "900 K": [0.0024, 0.024, 0.24, 2.3]}, "third": {"300 K": [0.0034, 0.034, 0.34, 3.1], "600 K": [0.0025, 0.025, 0.25, 2.4], "900 K": [0.0023, 0.023, 0.23, 2.2]}}, "fermi_level_below_the_valence_band_top_eV": {"300 K": [-0.16, -0.1, -0.04, 0.03], "600 K": [-0.39, -0.27, -0.15, -0.03], "900 K": [-0.64, -0.46, -0.28, -0.1]}, "conductivity_mass_in_electron_masses": {"300 K": [3.9, 3.9, 4.0, 4.2], "600 K": [5.3, 5.3, 5.4, 5.6], "900 K": [6.6, 6.6, 6.7, 6.9]}, "seebeck_mass_in_electron_masses": {"300 K": [8.1, 8.1, 8.1, 8.5], "600 K": [7.7, 7.7, 7.7, 7.6], "900 K": [6.9, 7.0, 6.9, 6.8]}, "highest_power_factor_over_relaxation_time_1e10_W_per_m_K2_s": {"300 K": 23, "600 K": 33, "900 K": 35}, "doping_at_that_power_factor_per_cm3": {"300 K": 1e+21, "600 K": 1e+21, "900 K": 1e+21}, "seebeck_coefficient_at_that_power_factor_microvolt_per_K": {"300 K": 186, "600 K": 254, "900 K": 292}, "gap_of_these_bands_eV": 5.09}, "ground_state": {"method": "r²SCAN+rVV10", "program": "dft", "energy_above_hull_meV_per_atom": 68, "magnetic_order": "none"}, "notes_on_the_results": {"notes": ["The bands are r²SCAN's, corrected by a fit to HSE06's own levels at 60 k-points. Near the edges the fit misses a point that is left out of it by about 3 meV, on average.", "The bands have a gap of 5.09 eV, against a gap of 3.91 eV in r²SCAN with spin–orbit coupling.", "Within 0.3 eV of their top, the valence bands have maxima at a point near k = (0, 0.38, 0.5) (2 valleys), at the zone-boundary point k = (0, 0.5, 0.5) (one valley, 0.04 eV lower), at a point near k = (0.5, 0.13, −0.5) (2 valleys, 0.07 eV lower) and at the zone-boundary point k = (0.5, 0, −0.5) (one valley, 0.29 eV lower). Here k is in the reciprocal axes of the conventional cell. Valleys with a barrier of under 15 meV between them count as one.", "The highest power factor is sought among the dopings of 10¹⁷ to 10²¹ per cm³ that give the coefficient the carriers' own sign, and leave the Fermi level within 0.5 eV of the gap. At 300, 600 and 900 K it is still rising at one of those limits.", "The remaining notes are on the crystal's structure and ground state.", "Another structure of this formula, a measured one (COD 9003753) in space group R-3, lies 68 meV per atom below the crystal."]}, "run_times": {"this_property": ["r²SCAN single point, 2 runs (10 atoms): 8 s (84 k-points) and 14 s (320 k-points) on 4 vCPUs (AMD EPYC).", "r²SCAN single point with band energies, 2 runs (10 atoms, 84 k-points): 8 s (bands at 13 k-points) and 16 s (bands at 153 k-points) on 4 vCPUs (AMD EPYC).", "r²SCAN+SOC single point with band energies, 6 runs (10 atoms, 84 k-points): from 6 s (bands at 12 k-points) to 20 s (bands at 91 k-points) on 16 vCPUs, summing to 57 s.", "Gaussian-process model of a hybrid's correction to the bands, 3 runs: 2 s each on 4 vCPUs, summing to 6 s.", "HSE06+SOC single point with band energies, 2 runs (10 atoms, 30 k-points, light settings): 33 s (bands at 28 k-points) and 33 s (bands at 20 k-points) on 16 vCPUs (AMD EPYC).", "BoltzTraP2, band interpolation and Boltzmann transport (10 atoms, 10 bands, 314 irreducible k-points): 8 s on 4 vCPUs (AMD EPYC).", "BoltzTraP2, band interpolation and search for valleys (10 atoms, 10 bands, 314 irreducible k-points): 5 s on 4 vCPUs (AMD EPYC).", "Together these used 37 vCPU-minutes."]}}